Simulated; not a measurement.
{"step": "SiH3SiHSiH2* → SiH2SiH* + SiH3*", "face": "CoSi₂(110)", "about": "Part of a network of reactions for the thermal atomic layer deposition of CoSi2 on itself. The slab was cut from the crystal at rev-vdW-DF2's lattice (a = 5.349 Å), and is 7.6 Å thick, with its lowest 60% of atoms held and Co and Si outermost. In rev-vdW-DF2 its surface energy is 16% above that of the lowest face that was tried, (111), at chemical potentials midway between those of the film's equilibria with its two neighbouring solids. In rev-vdW-DF2's tests of this slab with Cl, CO and an adatom, a finer k-mesh than the energies' moved an energy of adsorption by up to 0.03 eV (1.8%), a wider cell (where the site was the same) by 0.02 eV (1.3%), and more held layers by 0.03 eV (1.8%), where the percentages are of those energies' mean size.", "method": "Plane-wave PAW DFT in our DFT code. rev-vdW-DF2 made the structures and vibrations, from starts that learned potentials proposed, and r²SCAN+rVV10, optB88-vdW and RPBE are single points on those structures. optB88-vdW is close kin to rev-vdW-DF2, so their agreement shows little, and RPBE has no dispersion, so it binds large fragments too weakly. A star marks what is adsorbed. Each fragment is alone in its cell on a clean face, where a film that grows is crowded and rough. Energies are electronic, with no zero-point energy unless they say so. The slab is Co30Si60, with its lowest 54 atoms held, in a cell of 1.21 nm² by 25 Å, with a dipole correction. Its k-mesh is 2×2 shifted for structures and 3×3 shifted for energies, which are extrapolated from a Gaussian smearing of 0.2 eV. Each energy had a search for lower electronic states. rev-vdW-DF2's also tested for a magnet, and the other methods have spin only where it found one. Wavenumbers are with the slab held still, so by the reduced mass the stretch of a bond to one of its atoms is too low, by up to about half where that atom is much the lighter. Reactants and products are each at their lowest found, and apart, from runs that aren't among those timed here. Atoms count as bonded within 1.22 times the sum of their covalent radii plus 0.1 Å, and hollows of different stacking aren't told apart.", "search": "The learned potential PET-MAD began 36 scans and 80 guesses with the bonds half made, and refined the lowest, which it also tried at 24 other places. Another learned potential climbed from 32 copies of the lowest tops. DFT tried 3 of the lowest paths, and a lower one may exist. Moves between sites and conformers are taken to be faster than the step. One calculator jumped between all these structures, which is the likely cause of any warning on its trajectory's energy.", "known_errors": ["Against 15 barriers of small molecules on Ru, Rh, Ir and NiAl, derived from measurements (three are those of functionals that match molecular beams, one of them RPBE), the mean absolute error was 0.41 eV (46% of the mean size) in rev-vdW-DF2, 0.50 (55%) in r²SCAN+rVV10, 0.35 (39%) in optB88-vdW and 0.16 (18%) in RPBE. On average rev-vdW-DF2 put the 7 from the gas 0.56 eV (77%) too low, the 5 splittings on the surface 0.29 eV (31%) too low and the 3 recombinations 0.28 eV (22%) too high. In rev-vdW-DF2, 29 differences between them of over 0.2 eV (0.87 on average) were 58% off, and 86% had the right sign. So rev-vdW-DF2 missed our pass mark (0.2 eV and 25%, with differences under 50% off and 85% right in sign). RPBE met it. Trends between faces are barely tested. No measured case had a halogen, a precursor or a large ligand, or was on Mo or a silicide.", "A random 162 steps were searched again on PET-MAD alone, about three times as hard and from another seed. In rev-vdW-DF2 its top was over 0.1 eV lower (about 14% of a typical barrier) in 24, and that much higher in 11. Only 10 of the lower ones were converged saddles that lead to the products, and those were at most 0.5 eV lower.", "As a test of the program alone, VASP made r²SCAN+rVV10 single points on the same structures for 1099 steps of smaller fragments without spin. Its barriers differed from our DFT code's by a mean 0.004 eV (0.6% of their mean size), and by at most 0.03."], "outcome": "The top is a saddle that was converged on DFT's forces, with a negative curvature along its mode. DFT relaxations from its two sides gave the structures before and after it. Those could stop at 0.05 eV/Å, so either may be a shelf and no true minimum. The saddle's mode hardly changes the reacting Si–Si distance, so it's mainly another motion, such as a turn, a slide or an approach to the slab.", "top_above_the_reactants_eV": {"rev-vdW-DF2": 0.06, "r²SCAN+rVV10": 0.1, "optB88-vdW": 0.07, "RPBE": 0.11, "range": "0.05 eV, of values near zero (0.04 eV without RPBE)"}, "reaction_energy_eV": {"rev-vdW-DF2": -0.97, "r²SCAN+rVV10": -1.22, "optB88-vdW": -0.86, "RPBE": -0.83, "range": "0.39 eV, 40% of their mean size (0.36 eV without RPBE)", "signs": "agree"}, "rates": {"about": "By transition-state theory, at kT/h over the highest in free energy of the top and the two sides, with no tunnelling, diffusion or count of equivalent paths. Where two fragments meet, a constant is per site, and is to be multiplied by both coverages. The adsorbate's atoms vibrate harmonically on a rigid slab, with imaginary modes and those under 50 cm⁻¹ raised to that, which understates the entropy of what is loosely bound.", "°C": [200, 300, 400], "forward": {"rev-vdW-DF2_zero_point_change_to_the_top_eV": -0.03, "rev-vdW-DF2_prefactor_over_the_top_at_300_°C_per_s": "1.0e+12", "log10_rate_constant_per_s": {"rev-vdW-DF2": [11.6, 11.7, 11.7], "r²SCAN+rVV10": [11.2, 11.3, 11.4], "optB88-vdW": [11.6, 11.7, 11.7], "RPBE": [11.1, 11.3, 11.4], "range": [0.5, 0.4, 0.3], "range_without_RPBE": [0.4, 0.4, 0.3]}}, "backward": {"rev-vdW-DF2_zero_point_change_to_the_top_eV": -0.03, "rev-vdW-DF2_prefactor_over_the_top_at_300_°C_per_s": "1.1e+13", "log10_rate_constant_per_s": {"rev-vdW-DF2": [2.3, 4.2, 5.5], "r²SCAN+rVV10": [-0.8, 1.7, 3.4], "optB88-vdW": [3.4, 5.1, 6.3], "RPBE": [3.3, 5.0, 6.2], "range": [4.2, 3.4, 2.9], "range_without_RPBE": [4.2, 3.4, 2.9]}}}, "in_rev-vdW-DF2": {"apart": {"SiH3SiHSiH2*": "Si to 1 Co and 1 Si (×2); H to 1 Co", "SiH3*": "Si to 1 Co and 1 Si; H to 1 Co", "SiH2SiH*": "Si to 1 Co and 2 Si; Si to 1 Co and 1 Si; H to 1 Co"}, "along_the_path": {"before": {"eV_against_the_top_on_the_structures_mesh": -0.07, "parting_Si4–Si6_Å": 2.38, "bonded": "Si to 1 Co and 1 Si (×2); H to 1 Co"}, "top": {"eV_against_the_top_on_the_structures_mesh": 0.0, "parting_Si4–Si6_Å": 2.4, "bonded": "Si to 1 Co and 1 Si; H to 1 Co; Si to 1 Co and 2 Si"}, "after": {"eV_against_the_top_on_the_structures_mesh": -0.88, "parting_Si4–Si6_Å": 3.52, "bonded": "Si to 1 Co and 1 Si (×2); H to 1 Co (×2); Si to 1 Co and 2 Si"}}, "at_the_top": {"bonds_to_the_slab_Å": {"Si1–Si(s)": [2.33], "Si1–Co(s)": [2.4], "H2–Co(s)": [1.61], "Si4–Co(s)": [2.35], "Si4–Si(s)": [2.83, 2.87]}, "own_bonds_Å": {"Si1–H2": 1.71, "Si1–H3": 1.5, "Si1–Si4": 2.38, "Si4–H5": 1.51, "Si4–Si6": 2.4, "Si6–H7": 1.5, "Si6–H8": 1.5, "Si6–H9": 1.54}, "bader_charge_e": 0.04, "bader_charges_e": {"Si1": 0.98, "H2": -0.46, "H3": -0.62, "Si4": 0.83, "H5": -0.62, "Si6": 1.83, "H7": -0.64, "H8": -0.64, "H9": -0.62}, "work_function_eV": {"clean": 5.09, "with_it": 4.9}, "d_band_centre_of_the_bonded_atoms_when_clean_eV": -1.17, "largest_move_of_a_slab_atom_Å": 0.2, "wavenumbers_cm-1": "41i 76 116 147 174 203 241 303 368 392 448 471 482 492 592 626 681 804 861 892 1055 1514 1819 2039 2092 2111 2137", "structure_Å": "Si1 0.00 0.00 1.85; H2 -1.04 -1.36 1.76; H3 -0.70 0.55 3.06; Si4 2.37 0.20 2.02; H5 2.90 -0.79 3.02; Si6 2.62 2.31 3.13; H7 1.76 2.51 4.34; H8 4.06 2.51 3.52; H9 2.29 3.42 2.13; Co(s) -1.22 -1.20 0.17; Si(s) -0.68 1.19 -0.03; Co(s) 3.62 0.59 0.07; Si(s) 3.06 -1.68 0.02; Si(s) 1.83 1.99 -0.17"}}, "run_times": ["a search for a fragment's poses with the learned potential PET-MAD (99 atoms): 1,563 s on 16 vCPUs (Intel Xeon).", "a search for a step's saddles with the learned potential PET-MAD (99 atoms): 4,771 s on 16 vCPUs (AMD EPYC).", "rev-vdW-DF2 search for a saddle and its ends in our DFT code, with the learned potential PET-MAD choosing the steps, 2 runs (99 atoms): 416 to 1,008 s each on 16 vCPUs (Intel Xeon).", "rev-vdW-DF2 relaxation of a slab in our DFT code (90 atoms): 25 s on 16 vCPUs (AMD EPYC).", "rev-vdW-DF2 single point on a slab in our DFT code, with a search for lower electronic states, 3 runs (90 to 99 atoms): 59 to 470 s each on 16 vCPUs (AMD EPYC, Intel Xeon).", "r²SCAN+rVV10 single point on a slab in our DFT code, with a search for lower electronic states, 2 runs (90 to 99 atoms): 129 to 132 s each on 16 vCPUs (AMD EPYC).", "optB88-vdW single point on a slab in our DFT code, with a search for lower electronic states, 2 runs (90 to 99 atoms): 69 to 154 s each on 16 vCPUs (Intel Xeon).", "RPBE single point on a slab in our DFT code, with a search for lower electronic states, 2 runs (90 to 99 atoms): 38 to 40 s each on 16 vCPUs (AMD EPYC).", "searches for saddles and their ends with a learned potential, and not DFT (99 atoms): 22 s on one shared H100.", "rev-vdW-DF2 force constants of an adsorbate by finite differences in our DFT code, 2 runs (99 atoms): 298 to 874 s each on 16 vCPUs (AMD EPYC, Intel Xeon)."]}